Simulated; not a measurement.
{"formula": "Ca2SiO4", "space_group": "Pnma", "property": "electric field gradients and quadrupole couplings", "method": {"name": "r²SCAN", "program": "dft", "known_error": "In our tests on 74 crystals, 83 quadrupole couplings of various elements lay typically 10% from the measured ones, and within 25% four times in five, though small ones can be far off."}, "notes": ["The gradients are for atoms at rest. Vzz is the tensor's principal value of largest size. A coupling is the size of eQVzz/h, for the isotope's tabulated quadrupole moment Q (Stone, IAEA, INDC(NDS)-0833, 2021). A site's number counts its element's sites in the structure's order.", "The remaining notes are on the crystal's structure and ground state.", "A crystal with this formula and space group has been made, but this one began from another, predicted structure, and needn't have the same arrangement of atoms.", "The gap in r²SCAN is typically 20 to 30% too narrow, by our tests."], "caution": "Some of these results are doubtful; see the notes after them.", "structure": {"cell": {"a": 9.698, "b": 7.015, "c": 5.345}, "sites": [["Ca", "4a", 0, 0, 0], ["Ca", "4c", 0.151, 0.25, 0.4904], ["Si", "4c", 0.3211, 0.25, 0.9917], ["O", "4c", 0.1527, 0.25, 0.9492], ["O", "4c", 0.3653, 0.25, 0.2892], ["O", "8d", 0.1181, 0.5609, 0.356]], "relaxed_in": "r²SCAN", "starting_structure": "a calculated one from the Materials Project"}, "values": {"sites": {"Ca1": {"Vzz_1e21_V_per_m2": 3.85, "asymmetry": 0.8, "isotope": "43Ca", "quadrupole_coupling_size_MHz": 3.8, "highest_NQR_line_MHz": 0.757}, "Ca2": {"Vzz_1e21_V_per_m2": 4.34, "asymmetry": 0.85, "isotope": "43Ca", "quadrupole_coupling_size_MHz": 4.28, "highest_NQR_line_MHz": 0.847}, "Si": {"Vzz_1e21_V_per_m2": 0.76, "asymmetry": 0.79}, "O1": {"Vzz_1e21_V_per_m2": 4.22, "asymmetry": 0.82, "Vzz_axis": "at 14° to its shortest bond (to Si)", "isotope": "17O", "quadrupole_coupling_size_MHz": 2.61, "highest_NQR_line_MHz": 0.712}, "O2": {"Vzz_1e21_V_per_m2": 4.21, "asymmetry": 0.54, "Vzz_axis": "towards a neighbouring Si", "isotope": "17O", "quadrupole_coupling_size_MHz": 2.61, "highest_NQR_line_MHz": 0.744}, "O3": {"Vzz_1e21_V_per_m2": 3.81, "asymmetry": 0.19, "Vzz_axis": "towards a neighbouring Si", "isotope": "17O", "quadrupole_coupling_size_MHz": 2.36, "highest_NQR_line_MHz": 0.703}}}, "ground_state": {"method": "r²SCAN", "program": "dft", "energy_above_hull_meV_per_atom": 40, "magnetic_order": "none"}, "notes_on_the_results": {"notes": ["By Löwdin's projections, O1's p orbital along the axis of Vzz holds 1.64 electrons, and the two across it 1.75 each on average; O2's p orbital along the axis of Vzz holds 1.64 electrons, and the two across it 1.75 each on average; O3's p orbital along the axis of Vzz holds 1.64 electrons, and the two across it 1.75 each on average. These counts move charge from anions to cations, so they compare only between sites with like neighbours, and to about 0.03 electron. In our tests an imbalance of under 0.2 electron followed the gradient poorly.", "Where the asymmetry is near 1, Vzz's sign and axis say little.", "The remaining notes are on the crystal's structure and ground state.", "The crystal lies 40 meV per atom above another structure of this formula, a measured one (COD 9014595) in space group Pnma too but with its atoms arranged differently."]}, "run_times": {"this_property": ["r²SCAN single point with electric field gradients (28 atoms, 120 k-points): 13 s on 16 vCPUs (Intel Xeon).", "r²SCAN single point (28 atoms, 120 k-points): 14 s on 16 vCPUs (AMD EPYC).", "Together these used 7.2 vCPU-minutes."]}}